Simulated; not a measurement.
{"formula": "Ca5MnCl12", "space_group": "C2/m", "property": "effective masses", "method": {"name": "r²SCAN+U+rVV10 without spin–orbit coupling or phonons, as the bare bands' conductivity masses, averaged over each edge's carriers at 300 K", "program": "The DFT code and BoltzTraP2 26.3.1"}, "notes": ["The layers lie in the ab plane.", "A carrier's mass is the harmonic mean over directions.", "The distance to the next band is the least at one k-point, among the states within 0.1 eV of the edge.", "A density-of-states mass is that of one band with both spins which would hold as many carriers.", "The moments are held in their order, which a real crystal may have lost at 300 K. Another order, even of nearly the same energy, can halve or double a heavy mass.", "Values are capped at 50 mₑ. A heavier mass is only rough, and the interpolation's noise can make it far too light.", "The calculated cell is nearly 3 copies of a smaller one. That folds the bands, so the next band can be the same one, brought from another wavevector.", "These masses can depend strongly on the U, and with the same U two codes differed by a quarter in one of our tests. Real carriers in such a crystal may hop as small polarons, which are left out.", "The remaining notes are on the crystal's structure and ground state.", "In our tests on five chlorides and bromides, the gap in r²SCAN with a U was up to 1.5 eV too narrow.", "r²SCAN+U+rVV10 can choose the wrong magnetic order, or give one to a crystal that really has none."], "caution": "Some of these results are doubtful; see the notes after them.", "values": {"electron_mass_mₑ": 3.8, "electron_masses_by_direction_mₑ": {"along b": 2.6, "along a": 2.6, "normal to the ab plane": 50}, "electron_mass_within_layers_mₑ": 2.6, "electron_density_of_states_mass_mₑ": 4.8, "effective_density_of_conduction_states_at_300_K_per_cm3": 2.6e+20, "distance_to_the_next_conduction_band_of_its_spin_eV": 0.0, "distance_to_the_conduction_bottom_of_the_other_spin_eV": 0.25, "hole_mass_mₑ": "over 50", "hole_masses_by_direction_mₑ": {"at 2° from a": "over 50", "along b": "over 50", "at 2° from the normal to the ab plane": "over 50"}, "hole_mass_within_layers_mₑ": "over 50", "hole_density_of_states_mass_mₑ": 20, "effective_density_of_valence_states_at_300_K_per_cm3": 2.2e+21, "distance_to_the_next_valence_band_of_its_spin_eV": 0.0, "distance_to_the_valence_top_of_the_other_spin_eV": 0.59}, "structure": {"cell": {"a": 6.953, "b": 12.043, "c": 11.685, "beta": 101.45}, "sites": [["Ca", "2a", 0, 0, 0], ["Ca", "4g", 0, 0.3334, 0], ["Ca", "4h", 0, 0.1667, 0.5], ["Mn", "2d", 0, 0.5, 0.5], ["Cl", "4i", 0.2255, 0, 0.6193], ["Cl", "4i", 0.3742, 0, 0.1237], ["Cl", "8j", 0.197, 0.3428, 0.6192], ["Cl", "8j", 0.1246, 0.1669, 0.8743]], "relaxed_in": "r²SCAN+U+rVV10 (U = 1.7 eV on Mn)", "starting_structure": "a calculated one from the Alexandria database"}, "ground_state": {"method": "r²SCAN+U+rVV10", "program": "dft", "energy_above_hull_meV_per_atom": 33, "magnetic_order": "ferromagnetic", "kind_of_order_is_decided_in_this_method": false}, "notes_on_the_results": {"notes": ["Holes: 78 mₑ at 2° from a, 87 along b and 170 at 2° from the normal to the ab plane, with a harmonic mean of 100. Within the layers the mass runs from 78 mₑ along a to 87 along b, with a harmonic mean of 82. Their density-of-states mass, that of one band with both spins which would hold as many carriers as all their valleys do, is 19.6 mₑ. Two bands of one spin meet at the edge, to within 5 meV. The other spin's edge lies about 0.59 eV lower.", "The remaining notes are on the crystal's structure and ground state.", "The magnetic order is undecided, since the lowest states are too close to rank with confidence."], "on_the_method": {"known_error": "We have no test on magnets or on bands as narrow as its electrons' and holes', whose masses depend strongly on the functional and the U, and whose real carriers often hop as small polarons."}}, "run_times": {"this_property": ["r²SCAN+U+rVV10 single point with band energies, 5 runs (18 atoms, 96 k-points, spin-polarised): from 28 s (bands at 42 k-points) to 1.9 min (bands at 320 k-points) on 16 vCPUs (Intel Xeon), summing to 5.9 min.", "BoltzTraP2, band interpolation and Boltzmann transport (18 atoms, 8 bands, 520 irreducible k-points): 5 s on 4 vCPUs (AMD EPYC).", "Together these used 95 vCPU-minutes."]}}